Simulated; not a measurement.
{"formula": "Ba3Pd2Sb4", "space_group": "C2/m", "property": "surface energy and work function", "of": {"face": "(1 0 0)", "termination": "half a plane of Ba, with Sb at 0.81 Å beneath it as cut"}, "method": {"name": "r²SCAN+rVV10 on a slab", "program": "dft", "known_error": "In our r²SCAN tests, work functions were 0.2 eV too low on average and up to 0.7 (37 faces of 16 crystals), and five elements' mean surface energies within 21% of measurement; compounds' are untested."}, "notes": ["The surface stress is rough: in our test on one face of a metal, it went from 0.8 to 1.9 N/m with the mesh and the thickness.", "The cut leaves half of one plane on each side, and a face that ends in a whole plane can have very different values.", "The cut breaks 17.8 Ba–Sb (3.53 to 3.74 Å), 8.9 Ba–Pd (3.44 to 3.72 Å) and 2.2 Sb–Sb (2.93 Å) bonds per nm², for the two new faces together.", "The slab is bare and stoichiometric. A learned potential (PET-OMat) chose its cut and starting positions, from which r²SCAN+rVV10 relaxed it. A reconstruction may have been missed, and no other thickness was tried.", "The values leave out spin–orbit coupling."], "caution": "Some of these results are doubtful; see the notes after them.", "values": {"surface_energy_J_per_m2": 0.85, "work_function_eV": 3.02, "tensile_surface_stress_averaged_over_directions_N_per_m": 0.5, "outer_atoms_move_out_from_slab_middle_A": {"Ba": -0.11}}, "structure": {"cell": {"a": 12.624, "b": 4.815, "c": 9.329, "beta": 97.74}, "sites": [["Ba", "2a", 0, 0, 0], ["Ba", "4i", 0.3413, 0, 0.3382], ["Pd", "4i", 0.3938, 0, 0.7126], ["Sb", "4i", 0.0645, 0, 0.3805], ["Sb", "4i", 0.2843, 0, 0.9288]], "relaxed_in": "r²SCAN+rVV10", "starting_structure": "a calculated one from the Alexandria database", "slab": {"atoms": 54, "thickness_A": 18.8, "surface_cell": {"a": 9.33, "b": 9.63, "gamma": 90.0}}}, "ground_state": {"method": "r²SCAN+rVV10", "program": "dft", "energy_above_hull_meV_per_atom": 14, "magnetic_order": "none"}, "notes_on_the_results": {"notes": ["The final run, on a finer mesh than the relaxation's, leaves forces of up to 0.09 eV/Å, so the moves are rough.", "Another cut of this face gives 0.9 J/m², as the mean of its two sides."]}, "run_times": {"this_property": ["The learned potential PET-OMat, first guess at the structure, which DFT may not use (9 atoms): 7 s on 4 vCPUs (AMD EPYC).", "The learned potential PET-OMat, screening and relaxations of candidate slabs, 4 runs (at most 112 atoms): from 42 s (1 face) to 3.2 min (15 faces) on 16 vCPUs, summing to 5.9 min.", "r²SCAN+rVV10 relaxation in a fixed cell, 4 runs (cell with vacuum): from 55 s (18 atoms, 64 k-points, 6 steps) to 3.9 min (54 atoms, 16 k-points, 8 steps) on 16 vCPUs (Intel Xeon), summing to 7.3 min.", "r²SCAN+rVV10 single point, 8 runs: from 42 s (9 atoms, 1,152 k-points) to 3.6 min (54 atoms, 36 k-points, cell with vacuum) on 16 vCPUs (Intel Xeon), summing to 16 min.", "Together these used 7.9 vCPU-hours.", "These runs were for 4 cuts of its faces together."]}}